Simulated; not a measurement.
{"formula": "Cu2TiV3(PO4)6", "space_group": "P1", "property": "band gap", "method": {"name": "HSE06, without phonons or spin–orbit coupling", "program": "dft", "known_error": "In our tests on 44 magnetic insulators of 3d metals, HSE06 missed the measured gap, mostly an edge of absorption, by 0.7 eV on average, and was usually too wide."}, "notes": ["HSE06 can hold up moments and open a false gap in a compound that is really a metal, as many with one d electron or a mixed valence are.", "The remaining notes are on the crystal's structure and ground state.", "r²SCAN binds monovalent Cu in oxides too weakly against divalent Cu and the metal, by about 0.1 eV for each Cu atom in our test against measurement. So it makes Cu₂O unstable against CuO and Cu, though the real one is stable.", "r²SCAN+U can choose the wrong magnetic order, or give one to a crystal that really has none.", "With a U, an order of the d orbitals can distort a crystal far more than it really does."], "caution": "The crystal's structure or ground state is in some doubt; see the notes after the results.", "structure": {"cell": {"a": 8.405, "b": 8.423, "c": 8.529, "alpha": 119.35, "beta": 90.63, "gamma": 119.42}, "sites": [["Cu", "1a", 0, 0, 0], ["Cu", "1a", 0.4938, 0.9923, 0.4972], ["Ti", "1a", 0.3605, 0.2882, 0.6526], ["V", "1a", 0.1416, 0.7189, 0.8659], ["V", "1a", 0.6438, 0.7188, 0.3664], ["V", "1a", 0.8584, 0.2843, 0.1514], ["P", "1a", 0.0461, 0.7895, 0.544], ["P", "1a", 0.2475, 0.4946, 0.047], ["P", "1a", 0.4602, 0.2092, 0.2568], ["P", "1a", 0.5433, 0.7956, 0.7583], ["P", "1a", 0.7551, 0.5101, 0.9728], ["P", "1a", 0.9539, 0.2137, 0.4713], ["O", "1a", 0.006, 0.5681, 0.3841], ["O", "1a", 0.0643, 0.8215, 0.7381], ["O", "1a", 0.0814, 0.3125, 0.0619], ["O", "1a", 0.1189, 0.194, 0.5134], ["O", "1a", 0.1883, 0.6184, 0.0089], ["O", "1a", 0.244, 0.97, 0.5593], ["O", "1a", 0.2651, 0.0303, 0.0929], ["O", "1a", 0.3068, 0.3724, 0.884], ["O", "1a", 0.3823, 0.8167, 0.8192], ["O", "1a", 0.411, 0.6661, 0.2393], ["O", "1a", 0.4477, 0.1788, 0.4221], ["O", "1a", 0.4998, 0.5697, 0.6964], ["O", "1a", 0.5023, 0.4322, 0.3207], ["O", "1a", 0.5602, 0.8246, 0.5933], ["O", "1a", 0.5898, 0.3345, 0.7803], ["O", "1a", 0.6219, 0.1854, 0.1936], ["O", "1a", 0.6938, 0.6304, 0.131], ["O", "1a", 0.7382, 0.9717, 0.9238], ["O", "1a", 0.7573, 0.0284, 0.4509], ["O", "1a", 0.8173, 0.3858, 0.0105], ["O", "1a", 0.8872, 0.8162, 0.5064], ["O", "1a", 0.9195, 0.6887, 0.9538], ["O", "1a", 0.9397, 0.1856, 0.2784], ["O", "1a", 0.9918, 0.4319, 0.6311]], "relaxed_in": "r²SCAN+U (U = 1.4 eV on Ti and 1 eV on V)", "starting_structure": "a calculated one from the Materials Project"}, "values": {"band_gap_eV": 0.53, "gap_type": "direct", "valence_top_at": "Γ", "conduction_bottom_at": "Γ", "least_direct_gap_eV": 0.53, "sizes_of_the_largest_moments_within_atomic_spheres_μB": {"V": 1.35, "Cu": 0.67}}, "ground_state": {"method": "r²SCAN+U", "program": "dft", "energy_above_hull_meV_per_atom": 26, "band_gap_eV": 0.0, "magnetic_order": "ferrimagnetic"}, "notes_on_the_results": {"notes": ["Both edges belong to the majority spin.", "The structure was relaxed as a metal's, since r²SCAN+U leaves it no gap.", "The remaining notes are on the crystal's structure and ground state.", "The crystal's relaxation began in space group R3 with 36 atoms in the primitive cell, and didn't keep that symmetry.", "The crystal comes out as a metal with its U, which suits insulators: a U favours moments, and an order of charges or orbitals that would open a gap can be missed."]}, "run_times": {"this_property": ["HSE06 single point with band energies, 3 runs (36 atoms, 3×3×3 k-mesh, bands at 7 k-points, spin-polarised): 2.2 to 7.3 min each on 32 vCPUs, summing to 16 min.", "PBEsol+U single point, 2 runs (36 atoms, 8 k-points, spin-polarised): 38 to 44 s each on 4 vCPUs (AMD EPYC).", "PBEsol+U search for the lowest filling of the orbitals (36 atoms, 8 k-points, spin-polarised, light settings): 15 min on 4 vCPUs (AMD EPYC).", "Together these used 9.8 vCPU-hours."]}}